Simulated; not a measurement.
{"formula": "Co2Ni8Pt", "space_group": "C2/m", "property": "band gap", "method": {"name": "HSE06, without phonons or spin–orbit coupling", "program": "dft", "known_error": "In our tests HSE06 closed several narrow gaps, of up to 0.3 eV, and an optical one of 0.75 eV. A zero can also be false where the real crystal has a lower symmetry."}, "notes": ["The remaining notes are on the crystal's structure and ground state.", "r²SCAN puts the magnetic metals Cr, Fe and Co too low in energy beside many of their compounds, so one that has been made can seem unstable, most of all where that element is among its competing phases.", "r²SCAN can give a metal moments that are too large, or that the real one lacks, and can choose the wrong order."], "values": {"band_gap_eV": 0.0}, "structure": {"cell": {"a": 12.81, "b": 3.514, "c": 5.58, "beta": 104.77}, "sites": [["Co", "4i", 0.2721, 0, 0.3689], ["Ni", "4i", 0.0928, 0, 0.4585], ["Ni", "4i", 0.1848, 0, 0.9082], ["Ni", "4i", 0.359, 0, 0.8098], ["Ni", "4i", 0.4504, 0, 0.2814], ["Pt", "2a", 0, 0, 0]], "relaxed_in": "r²SCAN", "starting_structure": "a calculated one from the Alexandria database"}, "ground_state": {"method": "r²SCAN", "program": "dft", "energy_above_hull_meV_per_atom": 14, "band_gap_eV": 0.0, "band_gap_with_spin_orbit_eV": 0.0, "magnetic_order": "ferromagnetic"}, "notes_on_the_results": {"notes": ["Neither spin has a gap at the Fermi level in HSE06."]}, "run_times": {"this_property": ["HSE06 single point with band energies (11 atoms, 135 k-points, bands at 16 k-points, spin-polarised): 83 s on 16 vCPUs (AMD EPYC).", "HSE06 single point (11 atoms, 135 k-points, spin-polarised): 63 s on 16 vCPUs (AMD EPYC).", "Together these used 39 vCPU-minutes."]}}